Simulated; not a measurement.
{"formula": "Ir2Si", "space_group": "Pnma", "property": "dilute substitutional solute", "of": {"solute": "Ga"}, "method": {"name": "r²SCAN supercell, relaxed in a fixed cell and corrected for its strain", "program": "dft", "known_error": "In pure non-magnetic metals, plain r²SCAN missed 22 measured heats of solution by 0.13 eV on average and up to 0.5, 32 changes of volume by 0.6 Å³ and up to 3.8, with transition metals' the worst, and 18 bindings with a vacancy by 0.07 eV and up to 0.2, and all three heats at saturation were 0.3 to 0.7 eV too high; no compound was checked."}, "notes": ["One atom of Ga took the place of one of Si or Ir in a supercell of 48 atoms that repeats every 9.3 Å, and the atoms were relaxed in the fixed cell. Each of three unlike sites was calculated.", "An element's sites are numbered in the order in which the structure lists them.", "The values leave out spin–orbit coupling.", "The remaining notes are on the crystal's structure and ground state.", "A real form can lie above another if it is made at high pressure or temperature. DFT can also misrank two forms, as r²SCAN puts rutile above anatase, and hcp Co above bcc."], "caution": "The crystal's structure or ground state is in some doubt; see the notes after the results.", "structure": {"cell": {"a": 5.281, "b": 3.985, "c": 7.669}, "sites": [["Ir", "4c", 0.0232, 0.25, 0.2], ["Ir", "4c", 0.1603, 0.25, 0.574], ["Si", "4c", 0.2063, 0.25, 0.8989]], "relaxed_in": "r²SCAN", "starting_structure": "a calculated one from the Materials Project"}, "values": {"replaces": "Si", "heat_of_solution_from_its_element_eV": -0.95, "chemical_potential_of_the_replaced_atom_for_that_heat_from_its_element_eV": -1.7, "heat_of_solution_at_saturation_eV": -0.09, "change_of_volume_Å3_per_solute_atom": 1.6}, "ground_state": {"method": "r²SCAN", "program": "dft", "energy_above_hull_meV_per_atom": 75, "magnetic_order": "none"}, "notes_on_the_results": {"notes": ["Its heat of solution on Si is −0.95 eV, counted from α-Ga (space group Cmce), so dissolving it gives off heat. By these energies the host lies above a mixture of other phases, and so can't grow in equilibrium. The conditions that those would set stand in for its growth, with a chemical potential, counted from the element at 0 K, of −1.70 eV for Si. The heat would be 0.51 eV on Ir1 and 0.90 eV on Ir2. At saturation the heat on Si is −0.09 eV, with chemical potentials, counted from the elements at 0 K, of −0.86 eV for Ga and −1.70 eV for Si, in equilibrium with elemental Ir, solid Ir₃Si₂ (structure by analogy) and solid IrGa from the Materials Project. That heat depends on how stable solid Ir₃Si₂ really is, for which only a predicted structure was used. With little or no cost even then, it may dissolve far beyond the dilute limit, or form a compound that isn't listed. The host lies 75 meV per atom above its competing phases of other formulas, and is taken as level with them for the chemical potentials, which is a convention: setting them by the host and some of those phases could move a heat by many times that much.", "With the Ga on Si, relaxing moves the nearest atoms: 7 Ir by 0.06 Å outwards on average. The Ga ends 0.03 Å off the site, and as nearest neighbours has 10 Ir at 2.51 to 2.90 Å. By the cell's stress and the host's bulk modulus, each atom of Ga would swell the crystal by 1.6 Å³, or 12% of a mean atom's volume. This state has no moments, and no run started with one on the solute.", "On Ir1 the Ga would change the volume by +1.4 Å³, and has 8 Ir at 2.60 to 3.00 Å and 5 Si at 2.69 to 2.80 Å. On Ir2 it would change the volume by +1.9 Å³, and has 5 Si at 2.58 to 2.93 Å and 8 Ir at 2.71 to 2.91 Å.", "No site between the atoms was calculated. Each cell was relaxed again after the Ga had been pushed 0.3 Å off its place, so that no symmetry could hold it. That gained no more than 0.02 eV. A lower form may still have been missed. Zero-point motion and the entropy of vibrations are left out.", "The remaining notes are on the crystal's structure and ground state.", "Another structure of this formula, one from Alexandria in space group Fm-3m, lies 43 meV per atom below the crystal."]}, "run_times": {"this_property": ["Choice of a supercell: 2 s on 16 vCPUs (Intel Xeon).", "r²SCAN single point (12 atoms, 1,024 k-points): 44 s on 4 vCPUs (Intel Xeon Platinum 8175M).", "r²SCAN single point, 8 runs: from 14 s (12 atoms, 1,024 k-points) to 2.5 min (48 atoms, 256 k-points) on 16 vCPUs (AMD EPYC), summing to 10 min.", "r²SCAN relaxation in a fixed cell, 9 runs (48 atoms, 3×3×3 k-mesh): from 33 s (5 steps) to 60 s (6 steps) on 16 vCPUs (AMD EPYC), summing to 6.5 min.", "Together these used 4.5 vCPU-hours.", "Its runs, timed or not, include those on the perfect crystal, but not any shared ones behind its elements' energies and its competing phases."]}}